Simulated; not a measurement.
{"formula": "Na2CaVCl6", "space_group": "R3", "property": "magnetocrystalline anisotropy and orbital moments", "method": {"name": "r²SCAN with spin–orbit coupling, in the projected form, by second variation", "program": "dft", "known_error": "On insulators with first-row d³ or high-spin d⁵ ions in our tests, it missed the measured anisotropy by up to 0.35 meV per magnetic atom. On eight of those in the DFT code, second variation missed by up to 0.13 meV, which was half of that crystal's measured value, and gave the wrong sign for one with a tiny anisotropy. r²SCAN has no unique form for spins that can tilt. On 60 random magnets with small cells, in the DFT code but with older PAW data and coarser k-meshes, the spin–orbit part in its multicollinear form, which we trust less, differed from the projected form's by a median of 21%, and had the other sign for 6. In the projected form, second variation came within 10% of self-consistent runs for 56 of the 58 of those that had both."}, "notes": ["These values belong to the calculated collinear order, which may well not be the real one, and another order would have others.", "The anisotropy is for 0 K, and includes the dipolar energy. We haven't tested the orbital moments against measurements.", "The remaining notes are on the crystal's structure and ground state.", "In our tests on five chlorides and bromides, the gap in r²SCAN with a U was up to 1.5 eV too narrow.", "r²SCAN+U can choose the wrong magnetic order, or give one to a crystal that really has none."], "caution": "Some of these results are doubtful; see the notes after them.", "structure": {"cell": {"a": 6.808, "c": 18.112}, "sites": [["Na", "3a", 0, 0, 0], ["Na", "3a", 0, 0, 0.4959], ["Ca", "3a", 0, 0, 0.1997], ["V", "3a", 0, 0, 0.6957], ["Cl", "9b", 0.0038, 0.3764, 0.4379], ["Cl", "9b", 0.0515, 0.689, 0.2771]], "relaxed_in": "r²SCAN+U (U = 1 eV on V)", "starting_structure": "a calculated one from the Alexandria database"}, "values": {"anisotropy_constant_MJ_per_m3": -0.001, "anisotropy_energy_meV_per_magnetic_atom": -0.0015, "easy_plane_at_right_angles_to": "c", "direction_is_clear_of_the_known_error": false, "spin_magnetisation_T": 0.14, "orbital_moments_μB": {"spins along c": {"V": -0.025}, "spins along a": {"V": -0.025}}}, "ground_state": {"method": "r²SCAN+U", "program": "dft", "energy_above_hull_meV_per_atom": 27, "magnetic_order": "ferromagnetic", "kind_of_order_is_decided_in_this_method": false}, "notes_on_the_results": {"notes": ["Spin–orbit coupling is added to the collinear state by second variation. In r²SCAN the spin moments within atomic spheres are V 2.52 μB. This calculation leaves out the U, so its moments and gap differ from the ground state's. Without spin–orbit coupling, and on a rough k-mesh, the gap is about 2.7 eV.", "The spins come out lying in the plane at right angles to c. Along c they cost 0.0015 meV per magnetic atom more, so K = −0.0010 MJ/m³. K is less than semilocal functionals usually miss by in an insulator, so which direction is easier isn't settled.", "In meV per magnetic atom, the energy along a less that along c is made of −0.0008 from spin–orbit coupling in second variation and −0.0007 from the dipolar fields between the atoms (without a sample's shape). Half the change in each element's spin–orbit energy is Na +0.0000, Ca −0.0001, V −0.0010, Cl +0.0002. That splits what two elements cause together equally between them, and would add up to the first part if second order were exact.", "Orbital moments are means over a site's atoms, projected on orthogonalised (Löwdin) atomic orbitals, in second variation, and positive where parallel to the atom's spin.", "The anisotropy field 2|K|/M would be 0.0178 T, but no field, magnetic hardness or energy product is given as a value, since K's sign isn't settled.", "The dipolar part is summed over the spin density of the run without spin–orbit coupling. It leaves out each atom's field on itself, taking an atom to be all the points that lie nearest to it. With touching spheres as the atoms, it would be −0.0008 meV per magnetic atom, in place of −0.0007.", "In its projected form, r²SCAN sees the spin density only along the direction that is being tested, so a tilt of the spins away from that direction has no exchange field.", "The finest k-mesh has 400 points, with a smearing of 0.05 eV. The directions are compared by their free energies at that smearing. The PAW data and the cutoff, of 429 eV, are the defaults of the DFT code.", "The remaining notes are on the crystal's structure and ground state.", "The magnetic order is undecided, since the lowest states are too close to rank with confidence.", "The gap depends on the order: in r²SCAN+U and on the same k-points, another state, with opposed spins and no net moment, has a gap that is 0.09 eV wider."]}, "run_times": {"this_property": ["r²SCAN single point (10 atoms, 50 k-points, spin-polarised): 21 s on 4 vCPUs (Intel Xeon).", "NumPy and SciPy, dipolar sum over the spin density: 10 s on 4 vCPUs (Intel Xeon).", "r²SCAN single point with force-theorem magnetic anisotropy, continued from the converged state, 2 runs (10 atoms, 50 k-points, spin-polarised): 48 s and 2.4 min (400-point k-mesh for the non-self-consistent bands) on 4 vCPUs (Intel Xeon).", "Together these used 15 vCPU-minutes."]}}